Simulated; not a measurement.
{"formula": "HfS2", "space_group": "P-3m1", "property": "infrared spectrum", "method": {"name": "r²SCAN+rVV10, from the harmonic vibrations at Γ and the Born charges, with the response to a field in r²SCAN", "program": "dft", "known_error": "In our tests of r²SCAN on 200 measured infrared and Raman lines of 41 crystals, half of the frequencies were within 1.6% and nine in ten within 7%, soft ones worst, but no intensity was compared with a measurement."}, "notes": ["By symmetry, the optical modes are A1g + Eg, seen in Raman spectra alone; and A2u + Eu, seen in infrared spectra alone.", "The lines are at their harmonic, transverse frequencies. Stability away from Γ wasn't calculated. Intensities are areas, averaged over directions and for a mole of the formula as it's written. A relative one has the largest as 100, and is null where symmetry forbids the line. Brackets give the direction of the field that is absorbed. Only the main shares of the kinetic energy are given.", "The values leave out spin–orbit coupling.", "The remaining notes are on the crystal's structure and ground state.", "The gap in r²SCAN+rVV10 is typically 20 to 30% too narrow, by our tests."], "caution": "The crystal's structure or ground state is in some doubt; see the notes after the results.", "values": {"infrared_active_lines": 2, "strongest_line_cm-1": 158, "its_intensity_km_per_mol": 1744, "total_intensity_km_per_mol": 1822, "highest_polar_longitudinal_frequency_cm-1": 329, "lines": [{"frequency_cm-1": 158, "symmetry": "Eu (⊥ c)", "relative_intensity": 100, "raman_active": false, "kinetic_energy": "S 74%, Hf 26%"}, {"frequency_cm-1": 264, "symmetry": "Eg", "relative_intensity": null, "raman_active": true, "kinetic_energy": "S 100%"}, {"frequency_cm-1": 310, "symmetry": "A2u (∥ c)", "relative_intensity": 4, "raman_active": false, "kinetic_energy": "S 74%, Hf 26%"}, {"frequency_cm-1": 335, "symmetry": "A1g", "relative_intensity": null, "raman_active": true, "kinetic_energy": "S 100%"}]}, "structure": {"cell": {"a": 3.63, "c": 5.879}, "sites": [["Hf", "1a", 0, 0, 0], ["S", "2d", "1/3", "2/3", 0.2446]], "relaxed_in": "r²SCAN+rVV10", "starting_structure": "a calculated one from the Materials Project"}, "ground_state": {"method": "r²SCAN+rVV10", "program": "dft", "energy_above_hull_meV_per_atom": 0, "magnetic_order": "none"}, "notes_on_the_results": {"notes": ["The Born charges, as means over directions and each element's atoms, are 4.98 for Hf and −2.49 for S.", "The remaining notes are on the crystal's structure and ground state.", "Only estimates put some other structures of this formula higher, so one may still be lower. They rest on stored DFT results in the DFT code's r²SCAN, shifted by a fit to the scale of the DFT code's r²SCAN+rVV10. Only the shift depends on structures that a learned potential relaxed."]}, "run_times": {"this_property": ["r²SCAN+rVV10 finite-difference Γ-point phonons with their ground state (3 atoms, 288 k-points): 48 s on 4 vCPUs (Intel Xeon).", "r²SCAN DFPT permittivity and Born charges with their ground state (3 atoms, 288 k-points, 288-point k-mesh for the field's response in a reduced basis): 1.7 min on 4 vCPUs (AMD EPYC).", "Together these used 10 vCPU-minutes."]}}